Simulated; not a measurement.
{"formula": "K2Y2ZrS6", "space_group": "C2/m", "property": "orbital make-up of the electronic states", "method": {"name": "r²SCAN+rVV10, with Löwdin's projections of the states", "program": "our DFT code", "known_error": "In our tests on 61 crystals, our DFT code and VASP agreed within 0.05 eV on a centre and 1 point on a share nine times in ten, but another choice of orbitals often changes a share by 10 to 60% of itself, and typically moves a centre by 0.1 eV, or by 0.3 for an early metal's d and 0.7 for a metal's p."}, "notes": ["Our DFT code projects the states on free atoms' orbitals, made orthogonal by Löwdin's method, and our own script averages over energy, so counts and shares are approximate.", "A shell's centre is the mean energy of the middle 80% of its filled states, over all its element's atoms, and its marks are the means around their 10% and 90% points. Its count includes its share of the bonds, so a formally empty shell has one too.", "Energies are from the valence-band top, and states are counted down to −17 eV. A shell may have gaps between its marks, so its centre is a mean and needn't be a level. Weight in a distant band can pull a mark far out, and the centre too.", "The shares of the highest filled and the lowest empty state are means over any states that are degenerate with them. Those within 0.3 eV can differ, since a flatter band nearby can outweigh that state.", "The rest of the states lies in shells that aren't named, such as most elements' outer s, or in no orbital, as between the atoms. Most metals' empty p shells aren't projected on, so their neighbours' counts and shares take in part of that weight.", "The d shell of Y is wide enough to take in part of the neighbours' states, so its weight in the filled states can be too high.", "The remaining notes are on the crystal's structure and ground state.", "The gap in r²SCAN+rVV10 is typically 20 to 30% too narrow, by our tests."], "structure": {"cell": {"a": 6.783, "b": 11.664, "c": 7.738, "beta": 107.35}, "sites": [["K", "4g", 0, 0.17, 0], ["Y", "4h", 0, 0.3337, 0.5], ["Zr", "2c", 0, 0, 0.5], ["S", "4i", 0.2483, 0, 0.3029], ["S", "8j", 0.2263, 0.1589, 0.698]], "relaxed_in": "r²SCAN+rVV10", "starting_structure": "a calculated one from the Alexandria database"}, "values": {"filled_shells": {"K 3p": {"electrons_per_atom": 6.0, "centre_eV": -12.83, "lower_mark_eV": -13.0, "upper_mark_eV": -12.4}, "Y 4d": {"electrons_per_atom": 1.8, "centre_eV": null, "lower_mark_eV": null, "upper_mark_eV": -1.1}, "Zr 4d": {"electrons_per_atom": 2.5, "centre_eV": null, "lower_mark_eV": null, "upper_mark_eV": -1.7}, "S 3p": {"electrons_per_atom": 4.8, "centre_eV": -1.66, "lower_mark_eV": -2.9, "upper_mark_eV": -0.5}}, "shares_within_0.3_eV_of_the_valence_band_top_percent": {"S 3p": 95, "Y 4d": 2, "Zr 4d": 1, "the rest": 2}, "shares_within_0.3_eV_of_the_conduction_band_bottom_percent": {"Zr 4d": 47, "Y 4d": 28, "S 3p": 14, "the rest": 11}, "shares_of_the_highest_filled_state_percent": {"S 3p": 98, "the rest": 2}, "shares_of_the_lowest_empty_state_percent": {"Zr 4d": 42, "Y 4d": 33, "S 3p": 13, "the rest": 12}}, "ground_state": {"method": "r²SCAN+rVV10", "program": "our DFT code", "energy_above_hull_meV_per_atom": 0, "magnetic_order": "none"}, "notes_on_the_results": {"notes": ["Part of Y 4d lies far down, among the s bands, which pull its lower mark down to −11.3 eV, and can pull its centre too, which comes out at −3.05 eV, so neither is given as a value.", "Part of Zr 4d lies far down, among the s bands, which pull its lower mark down to −9.1 eV, and can pull its centre too, which comes out at −2.81 eV, so neither is given as a value.", "The highest energy at which K 3p holds most of the states is −12.65 eV, and the next band begins 0.45 eV above that."]}, "run_times": {"this_property": ["Our DFT code, r²SCAN+rVV10 single point with density of states (11 atoms, 100 k-points, 800-point k-mesh for the density of states): 20 s on 16 vCPUs (AMD EPYC)."]}}